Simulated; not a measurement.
{"formula": "Fe7C3", "space_group": "Pnma", "property": "the elastic constants, and the bulk, shear and Young's moduli, in a hybrid", "method": {"name": "small strains in a hybrid, starting from the crystal as relaxed in r²SCANh", "program": "dft", "run_in": "r²SCANh", "by_quantity": ["elastic constant C₁₁, elastic constant C₁₂, elastic constant C₁₃, elastic constant C₃₃, elastic constant C₄₄, elastic constant C₆₆, isotropic Poisson's ratio, isotropic shear modulus, isotropic Young's modulus: r²SCANh; perhaps far from converged in the k-mesh"], "in_general": "The crystal is strained slightly along each independent direction, in the hybrid that relaxed it and its own magnetic order. Each cell's atoms are relaxed on a coarse k-mesh, and r²SCAN's change of stress on a fine one corrects for that, except in a magnetic or correlated insulator, or where a strain nearly closes r²SCAN's gap. The moduli are Hill's means at 0 K. The DFT code relaxes the crystal and each strained cell's atoms, and gives the stresses. Our own scripts combine them and fit the constants.", "caveats": ["A hybrid's shear constants of a metal may be far from converged on this k-mesh, and any instability may be the mesh's. In one test in PBE0, C₁₁ − C₁₂ ran from −29 to +86 GPa over five meshes.", "Those differ slightly, which adds to the error of any difference between the runs, and can by itself fail a check."]}, "caution": "Some of these results are doubtful; see the notes after them.", "values": {"bulk_modulus_in_GPa": 223, "shear_modulus_in_GPa": 70, "Young's_modulus_in_GPa": 189}, "structure": {"cell": {"a": 4.481, "b": 6.91, "c": 11.978}, "sites": [["Fe", "4c", 0.0667, 0.25, 0.1247], ["Fe", "4c", 0.2504, 0.25, 0.9172], ["Fe", "4c", 0.2451, 0.25, 0.7077], ["Fe", "8d", 0.0687, 0.0649, 0.3121], ["Fe", "8d", 0.2495, 0.5659, 0.0238], ["C", "4c", 0.4776, 0.25, 0.0644], ["C", "8d", 0.0257, 0.0278, 0.8412]], "relaxed_in": "r²SCANh", "starting_structure": "a calculated one from the Materials Project"}, "notes_on_the_results": {"notes": ["The DFT code strained the relaxed crystal in r²SCANh. Its largest moment is 2.70 μB. Its stresses are corrected for a coarse k-mesh by runs of r²SCAN. r²SCAN has next to no gap there, so that correction is rough. With unscreened exchange a metal's shear constants may be further off. In our tests of HSE06 on six metals, a third fewer k-points along each axis of the coarse mesh moved the bulk modulus by up to 1% and the shear modulus by up to 17%. None of the six had moments, and a magnet's moduli may move more. HSE06 is poor for d metals. In a magnetic alloy or element, r²SCANh has several states of the d orbitals, and one of lower symmetry may lie below this one. In our tests in HSE06 one did in four of eight such metals, by 0.04 to 0.21 eV per atom.", "Elastic constants in GPa (atoms relaxed under strains of about 2%, x along a and y in the plane of a and b): C₁₁ = 301, C₁₂ = 187, C₁₃ = 180, C₂₂ = 327, C₂₃ = 175, C₃₃ = 295, C₄₄ = 82.4, C₅₅ = 75.8, C₆₆ = 65.1.", "A polycrystal, by Hill's mean: bulk modulus 223 GPa, shear modulus 69.5 GPa, Young's modulus 189 GPa, Poisson's ratio 0.36.", "A strain moves atoms by up to 0.11 Å, so a constant may depend on the strain's size.", "Held at r²SCANh's lattice and not its own, and with its atoms relaxed, r²SCAN gives a bulk modulus of 217 GPa and a shear modulus of 76.7 GPa."], "on_the_method": {"caveats": ["The DFT code strained the relaxed crystal in r²SCANh. Its largest moment is 2.70 μB. Its stresses are corrected for a coarse k-mesh by runs of r²SCAN.", "r²SCAN has next to no gap there, so that correction is rough. With unscreened exchange a metal's shear constants may be further off. In our tests of HSE06 on six metals, a third fewer k-points along each axis of the coarse mesh moved the bulk modulus by up to 1% and the shear modulus by up to 17%.", "None of the six had moments, and a magnet's moduli may move more. HSE06 is poor for d metals. In a magnetic alloy or element, r²SCANh has several states of the d orbitals, and one of lower symmetry may lie below this one. In our tests in HSE06 one did in four of eight such metals, by 0.04 to 0.21 eV per atom."]}}, "run_times": {"this_calculation": ["r²SCAN relaxation in a fixed cell for the elastic constants, 7 runs (40 atoms, 308 k-points, spin-polarised): from 24 min (6 steps) to 43 min (8 steps) on 16 vCPUs (AMD EPYC), summing to 3.7 h.", "r²SCANh relaxation in a fixed cell for the elastic constants, 7 runs (40 atoms, 18 k-points, spin-polarised): from 22 min (6 steps) to 77 min (7 steps) on 32 vCPUs, summing to 5.1 h.", "r²SCAN single point for the elastic constants (40 atoms, 18 k-points, spin-polarised): 44 s on 4 vCPUs (Intel Xeon).", "r²SCAN single point for the elastic constants, 6 runs (40 atoms, 18 k-points, spin-polarised): 21 to 35 s each on 16 vCPUs (Intel Xeon), summing to 2.8 min.", "r²SCAN single point for the elastic constants, 7 runs (40 atoms, 308 k-points, spin-polarised): 7.4 to 19 min each on 16 vCPUs, summing to 75 min.", "Together these used 242 vCPU-hours."]}}